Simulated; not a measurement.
{"formula": "InCrTaO6", "space_group": "P4_2nm", "property": "phonon spectrum", "method": {"name": "harmonic phonons by finite displacements in r²SCAN+U", "program": "Our DFT code for the forces and phonopy 4.13 for the interpolation, with our own scripts for the force constants and sums", "known_error": "In our tests of r²SCAN, 11 of 136 crystals with a measured structure had an imaginary mode, and in 7 crystals whose lowest mode was at 20i to 73i cm⁻¹, VASP's lay within 9 cm⁻¹ of it."}, "notes": ["The force constants are from frozen waves at 6 distinct wavevectors, on a superlattice that is at least 9 Å across.", "The LO–TO splitting is from Born charges and ε∞ found by perturbation theory in our DFT code with PBEsol+U, on the crystal as relaxed in PBEsol+U, with a U of 2.8 eV on Cr, so the longitudinal modes and the highest frequency are less sure than the rest.", "The zone's boundary is listed only where a wave doubles the cell.", "The dispersion's lines are in the reciprocal axes of the conventional cell, and run from Γ up to the wave that doubles the primitive cell. A point with * is interpolated, which is least sure for the lowest branches, and can make a real mode imaginary. At ζ = 0 the longitudinal modes have their shift for that direction. On a superlattice under 10 Å across, a low mode with * can be off by half or more, as one was in our test of HfVGe.", "A negative frequency is an imaginary one.", "The values leave out spin–orbit coupling.", "The remaining notes are on the crystal's structure and ground state.", "r²SCAN+U can choose the wrong magnetic order, or give one to a crystal that really has none."], "caution": "Some of these results are doubtful; see the notes after them.", "structure": {"cell": {"a": 4.678, "c": 9.289}, "sites": [["In", "2a", 0, 0, 0], ["Cr", "2a", 0, 0, 0.3316], ["Ta", "2a", 0, 0, 0.6641], ["O", "4c", 0.1827, 0.1827, 0.4965], ["O", "4c", 0.2031, 0.2031, 0.1817], ["O", "4c", 0.215, 0.215, 0.8196]], "relaxed_in": "r²SCAN+U (U = 1 eV on Cr)", "starting_structure": "a calculated one from the Alexandria database"}, "values": {"has_imaginary_modes": true, "most_imaginary_frequency_cm-1": -30, "most_imaginary_at": "Z", "highest_frequency_cm-1": 824, "optical_frequencies_at_gamma_cm-1": [24, 24, 111, 111, 126, 130, 142, 142, 184, 184, 201, 204, 209, 239, 239, 246, 284, 291, 291, 311, 315, 315, 320, 320, 323, 354, 354, 402, 414, 414, 414, 432, 449, 449, 460, 468, 468, 488, 507, 507, 535, 536, 569, 592, 607, 607, 662, 703, 715, 803, 824], "frequencies_at_zone_boundary_cm-1": {"Z": [-30, -30, 58, 58, 117, 117, 125, 125, 158, 158, 169, 169, 177, 177, 179, 179, 221, 221, 293, 293, 293, 293, 313, 313, 316, 316, 326, 326, 345, 345, 416, 416, 425, 425, 453, 453, 475, 475, 477, 477, 499, 499, 534, 534, 578, 578, 608, 608, 659, 659, 724, 724, 815, 815], "A": [37, 37, 63, 63, 120, 120, 137, 154, 171, 171, 178, 185, 202, 202, 228, 228, 233, 247, 248, 248, 315, 317, 325, 327, 331, 331, 332, 340, 379, 379, 390, 412, 412, 436, 439, 439, 448, 463, 475, 475, 476, 489, 489, 494, 497, 497, 616, 616, 679, 681, 732, 742, 795, 813], "M": [37, 37, 65, 65, 105, 105, 119, 119, 175, 175, 192, 192, 216, 216, 223, 223, 240, 240, 254, 254, 316, 316, 330, 330, 330, 330, 331, 331, 383, 383, 405, 405, 410, 410, 439, 439, 452, 452, 475, 475, 487, 487, 492, 492, 499, 499, 616, 616, 681, 681, 735, 735, 805, 805], "X": [75, 75, 108, 108, 125, 125, 139, 139, 149, 149, 180, 180, 215, 215, 232, 232, 252, 252, 270, 270, 290, 290, 315, 315, 320, 320, 336, 336, 359, 359, 398, 398, 420, 420, 433, 433, 449, 449, 482, 482, 495, 495, 531, 531, 555, 555, 653, 653, 679, 679, 713, 713, 812, 812], "R": [85, 85, 107, 107, 123, 123, 143, 143, 152, 152, 194, 194, 208, 208, 217, 217, 247, 247, 261, 261, 283, 283, 310, 310, 323, 323, 338, 338, 371, 371, 399, 399, 422, 422, 430, 430, 454, 454, 480, 480, 505, 505, 519, 519, 562, 562, 651, 651, 675, 675, 718, 718, 810, 810]}, "dispersion_cm-1": {"(ζ, 0, 0)": {"ζ = 0": [0, 0, 0, 24, 68, 111, 122, 126, 130, 142, 184, 184, 201, 204, 209, 234, 239, 246, 248, 284, 291, 293, 311, 315, 320, 320, 323, 353, 354, 394, 402, 414, 414, 415, 432, 449, 451, 460, 468, 470, 488, 507, 535, 536, 569, 592, 592, 607, 662, 701, 703, 715, 803, 824], "ζ = 1/4*": [54, 78, 87, 88, 98, 107, 121, 126, 152, 166, 171, 173, 189, 203, 223, 238, 248, 266, 273, 279, 285, 295, 303, 314, 319, 323, 325, 356, 357, 375, 390, 405, 409, 424, 438, 446, 450, 451, 474, 479, 486, 502, 517, 536, 565, 572, 614, 644, 672, 689, 705, 722, 802, 821], "ζ = 1/2": [75, 75, 108, 108, 125, 125, 139, 139, 149, 149, 180, 180, 215, 215, 232, 232, 252, 252, 270, 270, 290, 290, 315, 315, 320, 320, 336, 336, 359, 359, 398, 398, 420, 420, 433, 433, 449, 449, 482, 482, 495, 495, 531, 531, 555, 555, 653, 653, 679, 679, 713, 713, 812, 812]}, "(ζ, ζ, 0)": {"ζ = 0": [0, 0, 0, 24, 68, 111, 122, 126, 130, 142, 184, 184, 201, 204, 209, 234, 239, 246, 248, 284, 291, 293, 311, 315, 320, 320, 323, 353, 354, 394, 402, 414, 414, 415, 432, 449, 451, 460, 468, 470, 488, 507, 535, 536, 569, 592, 592, 607, 662, 701, 703, 715, 803, 824], "ζ = 1/4*": [56, 71, 73, 100, 111, 117, 120, 137, 143, 178, 185, 185, 201, 203, 216, 230, 246, 251, 270, 277, 278, 306, 308, 314, 325, 332, 332, 356, 360, 386, 387, 395, 412, 419, 440, 442, 445, 462, 473, 478, 479, 504, 506, 530, 536, 566, 611, 636, 662, 695, 707, 747, 801, 819], "ζ = 1/2": [37, 37, 65, 65, 105, 105, 119, 119, 175, 175, 192, 192, 216, 216, 223, 223, 240, 240, 254, 254, 316, 316, 330, 330, 330, 330, 331, 331, 383, 383, 405, 405, 410, 410, 439, 439, 452, 452, 475, 475, 487, 487, 492, 492, 499, 499, 616, 616, 681, 681, 735, 735, 805, 805]}, "(0, 0, ζ)": {"ζ = 0": [0, 0, 0, 24, 24, 111, 111, 126, 130, 142, 142, 184, 184, 201, 204, 214, 239, 239, 246, 291, 291, 311, 315, 315, 320, 320, 323, 328, 354, 354, 414, 414, 414, 432, 449, 449, 460, 468, 468, 488, 507, 507, 531, 536, 569, 587, 607, 607, 640, 662, 715, 725, 803, 824], "ζ = 1/4*": [-27, -27, 49, 49, 67, 112, 112, 137, 138, 155, 155, 181, 181, 183, 185, 202, 232, 232, 265, 292, 292, 314, 314, 315, 317, 318, 318, 329, 349, 349, 415, 415, 418, 430, 451, 451, 465, 472, 472, 484, 503, 503, 532, 535, 572, 585, 607, 607, 648, 662, 719, 725, 807, 821], "ζ = 1/2": [-30, -30, 58, 58, 117, 117, 125, 125, 158, 158, 169, 169, 177, 177, 179, 179, 221, 221, 293, 293, 293, 293, 313, 313, 316, 316, 326, 326, 345, 345, 416, 416, 425, 425, 453, 453, 475, 475, 477, 477, 499, 499, 534, 534, 578, 578, 608, 608, 659, 659, 724, 724, 815, 815]}}, "density_of_states": {"bin_width_cm-1": 50, "percent_of_modes": [1, 6, 9, 9, 8, 8, 12, 7, 9, 10, 6, 2, 3, 4, 4, 0, 4], "percent_imaginary": 0.1}, "mean_frequency_cm-1": null, "zero_point_energy_meV_per_atom": null, "vibrational_entropy_J_per_K_mol_atoms": null, "isochoric_heat_capacity_J_per_K_mol_atoms": null}, "ground_state": {"method": "r²SCAN+U", "program": "our DFT code", "energy_above_hull_meV_per_atom": 90, "magnetic_order": "ferromagnetic"}, "notes_on_the_results": {"notes": ["There are imaginary modes at 1 of the 6 wavevectors that were calculated. The lowest calculated mode is 30i cm⁻¹ at Z. It has 67% of its kinetic energy on Ta, 13% on In and 10% on O, and moves the atoms mostly perpendicular to c. Ta moves furthest. So the crystal would distort at 0 K, unless zero-point motion prevents it. Heat can make such a structure stable, which harmonic phonons can't show.", "The optical frequencies at Γ are without the shift of the longitudinal modes, which takes none above the highest.", "The sums over the modes don't count as values, since they need every mode to be real. With every imaginary mode taken as a real one of the same size, the sums over the zone give a mean frequency of 367 cm⁻¹, a zero-point energy of 68.2 meV per atom, and at 298 K an entropy of 18.7 and a heat capacity of 18.9 J/(K·mol of atoms). The lowest gap in the spectrum runs from 747 to 795 cm⁻¹.", "The forces are those of its calculated ferromagnetic order at 0 K.", "The remaining notes are on the crystal's structure and ground state.", "In our tests on oxides of tetravalent or pentavalent Cr, so narrow a gap in r²SCAN with a U was typically a quarter of HSE06's. So it may be several times too narrow, though the only one that we could set against measurement was too wide."]}, "run_times": {"this_property": ["Our DFT code, r²SCAN+U single point, 74 runs (spin-polarised): from 20 s (18 atoms, 512 k-points) to 11 min (36 atoms, 256 k-points) on 16 vCPUs, summing to 7.3 h.", "Our DFT code, PBEsol+U single point, 10 runs (18 atoms, spin-polarised): from 12 s (32 k-points, light settings) to 44 s (256 k-points) on 4 vCPUs (Intel Xeon), summing to 3.9 min.", "Our DFT code, PBEsol+U search for the lowest filling of the orbitals, 2 runs (18 atoms, 18 k-points, spin-polarised, light settings): 10 to 54 s each on 4 vCPUs (Intel Xeon).", "Our DFT code, PBEsol+U relaxation (18 atoms, 100 k-points, spin-polarised, 6 steps): 20 s on 16 vCPUs (Intel Xeon).", "Our DFT code, PBEsol+U single point with band energies (18 atoms, 192 k-points, bands at 66 k-points, spin-polarised): 50 s on 16 vCPUs (Intel Xeon).", "Our DFT code, PBEsol+U single point with band energies, 2 runs (18 atoms, 192 k-points, spin-polarised): 52 s (bands at 12 k-points) and 91 s (bands at 5 k-points) on 4 vCPUs (Intel Xeon).", "Our DFT code, PBEsol+U DFPT permittivity and Born charges with their ground state (18 atoms, 192 k-points, further k-points of its own for the field's response, spin-polarised): 4.5 min on 16 vCPUs (Intel Xeon).", "phonopy, phonon spectrum and thermal properties from given force constants (18 atoms): 3 s on 4 vCPUs (AMD EPYC).", "phonopy, phonon density of states from given force constants (18 atoms): 2 s on 4 vCPUs (AMD EPYC).", "phonopy, phonon dispersion from given force constants (18 atoms): 2 s on 4 vCPUs (AMD EPYC).", "Together these used 118 vCPU-hours."]}}